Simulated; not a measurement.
{"formula": "Cs2LiAmI6", "space_group": "Fm-3m", "property": "effective masses", "method": {"name": "r²SCAN+rVV10 without spin–orbit coupling or phonons, as the bare bands' conductivity masses, averaged over each edge's carriers at 300 K", "program": "The DFT code and BoltzTraP2 26.3.1", "known_error": "We have no test on magnets or on f bands, whose masses depend strongly on the functional."}, "notes": ["The distance to the next band is the least at one k-point, among the states within 0.1 eV of the edge.", "The masses are averaged over magnetic domains.", "A density-of-states mass is that of one band with both spins which would hold as many carriers.", "The moments are held in their order, which a real crystal may have lost at 300 K. Another order, even of nearly the same energy, can halve or double a heavy mass.", "In reality an actinide's 5f bands are much changed by spin–orbit coupling and by correlation, which are left out, so the figures for any edge that is made of them are only a rough guide.", "The remaining notes are on the crystal's structure and ground state.", "Nearly all the compounds of Am from which the hull is built are copies of like elements' compounds, so a missing competing phase is likelier than usual.", "A partly filled 5f shell has several states in r²SCAN, and a calculation can end in one that is up to 0.1 eV per atom above the lowest, with another gap and another ranking of the magnetic orders. In our tests against measurement, r²SCAN bound trivalent americium too weakly, by about 0.8 eV for each Am atom, and tetravalent by 0.4. So it can make americium divalent where it really isn't.", "The ground state's moments on americium are the spins alone, without the orbital moments that spin–orbit coupling brings. In trivalent americium, the usual kind, the orbital moment cancels the spin, so americium may really have no moment.", "r²SCAN puts the filled 5f levels of americium too high and the empty ones too low, so the real gap may be much wider than r²SCAN's, as it was by 1.5 to 2 eV in our tests of three dioxides.", "The ground state's two gaps alone don't show whether spin–orbit coupling has inverted the bands.", "r²SCAN+rVV10 can choose the wrong magnetic order, or give one to a crystal that really has none."], "caution": "Some of these results are doubtful; see the notes after them.", "values": {"electron_mass_mₑ": 2.5, "electron_density_of_states_mass_mₑ": 1.8, "effective_density_of_conduction_states_at_300_K_per_cm3": 5.8e+19, "conduction_bottom_at": "L", "distance_to_the_next_conduction_band_of_its_spin_eV": 3.24, "distance_to_the_conduction_bottom_of_the_other_spin_eV": 2.88, "hole_mass_mₑ": 1.5, "hole_density_of_states_mass_mₑ": 3.5, "effective_density_of_valence_states_at_300_K_per_cm3": 1.6e+20, "valence_top_at": "L", "distance_to_the_next_valence_band_of_its_spin_eV": 0.0, "distance_to_the_valence_top_of_the_other_spin_eV": 0.35}, "structure": {"cell": {"a": 11.96}, "sites": [["Cs", "8c", 0.25, 0.25, 0.25], ["Li", "4a", 0, 0, 0], ["Am", "4b", 0.5, 0.5, 0.5], ["I", "24e", 0.2444, 0, 0]], "relaxed_in": "r²SCAN+rVV10", "starting_structure": "a guess, made by putting other elements into another crystal's structure, with its cell estimated from like compounds, by learned potentials and a fit to DFT's volumes"}, "ground_state": {"method": "r²SCAN+rVV10", "program": "dft", "energy_above_hull_meV_per_atom": 9, "magnetic_order": "ferromagnetic", "kind_of_order_is_decided_in_this_method": false}, "notes_on_the_results": {"notes": ["The gap of these bands, 0.13 eV, is well under HSE06's, 1.58, so their edges may be other states than the real ones, or have other shapes.", "The remaining notes are on the crystal's structure and ground state.", "The magnetic order is undecided, since the lowest states are too close to rank with confidence.", "A distortion to a lower symmetry strains the crystal by up to 1.4% and shifts atoms by up to 0.01 Å, which is averaged out in the structure that is given."]}, "run_times": {"this_property": ["r²SCAN+rVV10 single point with band energies, 6 runs (10 atoms, 98 k-points, spin-polarised): from 52 s (bands at 159 k-points) to 2.3 min (bands at 320 k-points) on 16 vCPUs (Intel Xeon), summing to 9.9 min.", "BoltzTraP2, band interpolation and Boltzmann transport (10 atoms, 9 bands, 526 irreducible k-points): 11 s on 4 vCPUs (Intel Xeon).", "Together these used 2.6 vCPU-hours."]}}